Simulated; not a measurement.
{"formula": "K2Ca3Br8", "space_group": "C2/m", "property": "spin–orbit splittings at the band edges", "method": {"name": "r²SCAN with spin–orbit coupling", "program": "dft", "known_error": "In our tests on 11 semiconductors with no atom heavier than tellurium, r²SCAN's split-off energies were typically 5% under the measured ones (in Carrier and Wei, arXiv:cond-mat/0403409), while its gaps are usually too narrow, and its spin splittings have had only one test against measurement (Sakano et al., arXiv:1205.3005)."}, "notes": ["The bands, and so the gap, were made self-consistent with spin–orbit coupling, with no atom moved.", "The crystal has an inversion, which with time reversal keeps every level twofold, so no band's spins are split.", "Coordinates of k are in the reciprocal axes of the conventional cell.", "The remaining notes are on the crystal's structure and ground state.", "The gap of a halide in r²SCAN+rVV10 is typically 25 to 35% too narrow, by our tests."], "values": {"r²SCAN_gap_without_the_coupling_eV": 5.33, "r²SCAN_gap_with_the_coupling_eV": 5.27, "valence_top_at": "zone-boundary point k = (1, 0, 0)", "conduction_bottom_at": "Γ", "valence_spin_splitting_meV": 0, "valence_spin_splitting_coefficient_α_eV_Å": 0, "conduction_spin_splitting_meV": 0, "conduction_spin_splitting_coefficient_α_eV_Å": 0}, "structure": {"cell": {"a": 15.746, "b": 8.516, "c": 7.31, "beta": 108.66}, "sites": [["K", "4i", 0.2653, 0, 0.8375], ["Ca", "2a", 0, 0, 0], ["Ca", "4h", 0, 0.2598, 0.5], ["Br", "4i", 0.1054, 0, 0.408], ["Br", "4i", 0.3842, 0, 0.5518], ["Br", "8j", 0.1084, 0.2329, 0.8993]], "relaxed_in": "r²SCAN+rVV10", "starting_structure": "a calculated one from the Open Quantum Materials Database"}, "ground_state": {"method": "r²SCAN+rVV10", "program": "dft", "energy_above_hull_meV_per_atom": 25, "magnetic_order": "none"}, "notes_on_the_results": {"notes": ["Without the coupling, neither edge is a threefold level that lies clear of the other bands, so no split-off energy is given."]}, "run_times": {"this_property": ["r²SCAN single point (13 atoms, 24 k-points): 8 s on 4 vCPUs (AMD EPYC).", "r²SCAN single point (13 atoms, 100 k-points): 16 s on 16 vCPUs (Intel Xeon).", "r²SCAN single point with band energies, 2 runs (13 atoms, 24 k-points): 10 s (bands at 30 k-points) and 12 s (bands at 77 k-points) on 16 vCPUs (AMD EPYC).", "r²SCAN single point with band energies (13 atoms, 24 k-points, bands at 17 k-points): 15 s on 4 vCPUs (Intel Xeon).", "r²SCAN+SOC single point with band energies (13 atoms, 24 k-points, with a search for the band edges over many further k-points): 14 s on 16 vCPUs (AMD EPYC).", "Together these used 15 vCPU-minutes."]}}